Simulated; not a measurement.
{"formula": "La2Cu2In", "space_group": "P4/mbm", "property": "electron–phonon coupling and superconductivity", "method": {"name": "Harmonic phonons and their coupling to the electrons by linear response in r²SCAN, without spin–orbit coupling, and then the isotropic Eliashberg equations, with an assumed μ* of 0.13, the conventional value (arXiv:cond-mat/9604124), which we take at the phonons' root mean square energy", "program": "dft", "known_error": "In our tests on 39 superconductors it gave 0.3 to 5.5 times the measured transition temperature, and typically 1.3 times, on 20 its λ was typically 1.5 times the value inferred from experiment, and a few metals that hardly superconduct, or don't, got transitions of up to 12 K."}, "notes": ["The mesh of phonons stands for a supercell 11 Å wide. The electrons' smearing of 0.4 eV, with which the phonons were calculated, can hide a weak charge-density wave. For the sums over the Fermi surface, the phonons and their coupling were interpolated onto a much denser mesh.", "With an eighth of the points on the mesh for the Fermi surface, λ comes out within 1%, and the transition within 0.1 K. The full mesh's density of states is within 3% of the converged one. The phonons' own mesh wasn't refined. At q = (0.5, 0, 0), q = (0.5, 0, 0.5), q = (0.5, 0.5, 0) and q = (0.5, 0.5, 0.5) in the reciprocal axes of the cell that is given, where a distortion would double the primitive cell, the phonons are merely interpolated, so an instability there could be missed.", "Spin fluctuations are left out, and if they are strong here they would lower the transition, or remove it.", "Our own script gets the gap at 0 K, which is Δ and not 2Δ, from the isotropic transition by Mitrović's fit, the coherence length from that gap, and the penetration depth from λ and the plasma energy, as means over directions for a crystal without defects."], "structure": {"cell": {"a": 7.837, "c": 3.953}, "sites": [["La", "4g", 0.1787, 0.6787, 0], ["Cu", "4h", 0.3847, 0.8847, 0.5], ["In", "2b", 0, 0, 0.5]], "relaxed_in": "r²SCAN", "starting_structure": "a measured one from the Crystallography Open Database"}, "values": {"electron_phonon_coupling_lambda": 0.69, "lambda_by_the_element_that_moves": {"La": 0.31, "Cu": 0.19, "In": 0.19}, "three_lowest_branches_share_of_lambda_percent": 30, "most_strongly_coupled_share_of_the_zone_that_gives_half_of_lambda_percent": 41, "superconducting_temperature_K": 2.0, "superconducting_temperature_at_other_mu_star_K": {"0.10": 2.8, "0.16": 1.4}, "superconducting_temperature_anisotropic_K": 2.1, "superconducting_temperature_by_mcmillans_formula_K": 2.3, "superconducting_temperature_by_allen_and_dynes_formula_K": 2.3, "superconducting_gap_meV": 0.32, "gap_spread_percent": 29, "london_penetration_depth_nm": 76, "coherence_length_nm": 150, "sommerfeld_coefficient_with_phonon_enhancement_mJ_per_K2_per_mol_of_formula_units": 14, "states_of_both_spins_at_fermi_level_per_eV_per_atom": 0.69, "plasma_energy_eV": 3.4, "root_mean_square_fermi_speed_1e6_m_per_s": 0.39, "coupling_weighted_logarithmic_mean_phonon_energy_meV": 7.7, "coupling_weighted_root_mean_square_phonon_energy_meV": 9.8, "lambda_times_mean_square_phonon_energy_meV2": 66, "phonon_energy_below_which_half_of_lambda_lies_meV": 8.2, "highest_phonon_energy_meV": 20}, "ground_state": {"method": "r²SCAN", "program": "dft", "energy_above_hull_meV_per_atom": 7, "magnetic_order": "none"}, "notes_on_the_results": {"notes": ["The anisotropic transition temperature is from equations that let the gap vary over the Fermi surface, and follow the density of states away from the Fermi level. At a quarter of that temperature, the middle 90% of the states at the Fermi level have gaps of 0.28 to 0.37 meV, a spread of 29% of their mean."]}, "run_times": {"this_property": ["r²SCAN single point, 2 runs (10 atoms): 5 s (32 k-points) and 28 s (400 k-points) on 4 vCPUs.", "r²SCAN relaxation (10 atoms, 160 k-points, 2 steps): 4 s on 16 vCPUs (AMD EPYC).", "r²SCAN DFPT electron–phonon coupling with its ground state, Boltzmann resistivity and Eliashberg equations (10 atoms, 108 k-points, 4-point q-mesh, 2,048-point fine k- and q-mesh): 73 min on 60 vCPUs (Intel Xeon).", "Together these used 73 vCPU-hours."]}}